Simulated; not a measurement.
{"material": "AuIn₂ with Co on 1 of 7 Au sites", "family": "alloyed compounds of solder joints and wire bonds", "design": {"compound": "AuIn2", "pad_additive": "Co", "pad_percent": 10, "solder_additive": "none", "solder_percent": 50}, "formula": "Au6CoIn14", "started_from": "a measured structure of the plain compound (Wyckoff, Crystal Structures, volume 1, 1963; Crystallography Open Database 9009001)", "space_group_of_that_start": "Fm-3m", "method": "r²SCAN, at 0 K, with the cell and atoms relaxed and without spin–orbit coupling", "check_against_measurements": {"summary": "For plain compounds the change of volume passed its check against diffraction, where differences between two missed by 1.6 percentage points (root mean square, 106 crystals), or 2.1 for those of Fe and Co (19). So did an additive's effect on it in alloys without Fe or Co, missing by 0.8 in 10 series. The heat was compared with calorimetry on 52 crystals, and on 11 additions, whose effects it missed by 3.7 kJ for each mole of atoms, against a bar of 2.5, and the energy above rivals is unchecked.", "properties": {"change of volume": {"bar": "missed, with an error in an additive's effect of 1.01 percentage points in alloys with Fe or Co, the only ones that missed, against a bar of 1 and 1.7 for predicting no change", "least_change_taken_as_resolved": "2.2 percentage points"}, "heat of reaction": {"bar": "missed, with an error in a change of 11 kJ for each mole of atoms, against a bar of 8 and 27 for predicting no change", "least_change_taken_as_resolved": "11.1 kJ/mol of atoms"}}}, "warnings": "The compound is in the lowest of the ordered structures that were tried, which isn't always the one that is known, and it may form only when hot or under pressure. Most measured compounds of Cu, Ni, Fe and Co give out more heat than is calculated, so a positive heat needn't mean that one doesn't form. The rivals are the elements and a list of binary compounds, calculated in the same way, with no solid solutions or ternary compounds. Phonons aren't tested.", "volume_change_on_forming_from_the_solid_elements_percent": -0.57, "heat_of_formation_kJ_per_mole_of_atoms": -25.16, "energy_above_its_rivals_kJ_per_mole_of_atoms": 0.65, "rivals_lowest_mixture_by_shares_of_the_atoms": {"Co": 0.048, "In": 0.095, "AuIn2": 0.857}, "largest_move_of_an_atom_on_relaxing_angstrom": 0.15, "largest_strain_of_the_cells_shape_percent": 0.0, "passes_the_test_of_stability": true, "test_of_stability": "On relaxing, no atom moves by over 0.6 Å and the cell's shape strains by at most 12%. The crystal also lies at most 5 kJ for each mole of atoms above its rivals, or, if the compound without additives already lies above its own rivals, at most 5 kJ more than that.", "volume_cubic_angstrom_per_atom": 22.901, "density_g_per_cm3": 9.834, "structure_before_relaxing": {"cell_angstrom": [[6.0924, 3.5174, 3.7603], [-6.0924, 3.5174, 3.7603], [0.0, -7.0349, 3.7603]], "symbols": ["Au", "In", "In", "Au", "In", "In", "Au", "In", "In", "Au", "In", "In", "Au", "In", "In", "Au", "In", "In", "Co", "In", "In"], "fractional_positions": [[0.85714, 0.71429, 0.42857], [0.82143, 0.39286, 0.53571], [0.75, 0.75, 0.75], [0.71429, 0.42857, 0.85714], [0.67857, 0.10714, 0.96429], [0.60714, 0.46429, 0.17857], [0.14286, 0.28571, 0.57143], [0.10714, 0.96429, 0.67857], [0.03571, 0.32143, 0.89286], [0.42857, 0.85714, 0.71429], [0.39286, 0.53571, 0.82143], [0.32143, 0.89286, 0.03571], [0.28571, 0.57143, 0.14286], [0.25, 0.25, 0.25], [0.17857, 0.60714, 0.46429], [0.57143, 0.14286, 0.28571], [0.53571, 0.82143, 0.39286], [0.46429, 0.17857, 0.60714], [-0.0, 0.0, -0.0], [0.96429, 0.67857, 0.10714], [0.89286, 0.03571, 0.32143]]}, "structure_after_relaxing": {"cell_angstrom": [[6.0814, 3.5111, 3.7538], [-6.0814, 3.5111, 3.7538], [0.0, -7.0222, 3.7538]], "symbols": ["Au", "In", "In", "Au", "In", "In", "Au", "In", "In", "Au", "In", "In", "Au", "In", "In", "Au", "In", "In", "Co", "In", "In"], "fractional_positions": [[0.85774, 0.71496, 0.42859], [0.82196, 0.39241, 0.53774], [0.76321, 0.76321, 0.76321], [0.71496, 0.42859, 0.85774], [0.69398, 0.09984, 0.9672], [0.60759, 0.46226, 0.17804], [0.14226, 0.28504, 0.57141], [0.09984, 0.9672, 0.69398], [0.0328, 0.30602, 0.90016], [0.42859, 0.85774, 0.71496], [0.39241, 0.53774, 0.82196], [0.30602, 0.90016, 0.0328], [0.28504, 0.57141, 0.14226], [0.23679, 0.23679, 0.23679], [0.17804, 0.60759, 0.46226], [0.57141, 0.14226, 0.28504], [0.53774, 0.82196, 0.39241], [0.46226, 0.17804, 0.60759], [0.0, 0.0, 0.0], [0.9672, 0.69398, 0.09984], [0.90016, 0.0328, 0.30602]]}, "additives_sites": "One ordered arrangement, the lowest that the learned potential PET-MAD found on relaxing candidates. It also gave the starting volume.", "unused_percentage": "Where the design's additive is \"none\", nothing is added, and the percentage beside it has no effect.", "run_times": ["search of arrangements with the learned potential PET-MAD (21 atoms): 11 s on 16 vCPUs (AMD EPYC).", "r²SCAN relaxation of the cell, 2 runs (21 atoms): 660 to 1,167 s each on 16 vCPUs (Intel Xeon).", "r²SCAN bands in the DFT code (21 atoms): 65 s on 16 vCPUs (Intel Xeon)."]}